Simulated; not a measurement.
{"formula": "Na2Ta4O11", "space_group": "R-3c", "property": "an insulator's band gap by Slater's half-occupation idea, a semilocal stand-in for GW", "method": {"name": "the DFT-1/2 method, starting from the crystal as relaxed in r²SCAN", "program": "VASP 6.6.1; Quantum ESPRESSO 7.5 for the free atoms' tabulated potentials", "run_in": "PBEsol-1/2", "in_general": "Ferreira, Marques and Teles's method (2008) adds to PBEsol the change in an atom's potential on losing half an electron, cut off to give the widest gap. It is self-consistent, without spin–orbit coupling. Against Tran and Blaha's measured gaps (2017), ours average 0.3 eV too wide for 32 semiconductors (at worst 1.0), and too narrow for five wide-gap oxides (0.5), seven wide-gap halides (1.0), and copper(I) oxide and halides (0.9). Quantum ESPRESSO's atomic code gives that change in the potential, and VASP the levels. Our own scripts trim the change, add it to the PAW data, choose the shells and radii, and find the band edges.", "caveats": ["Its base functional and its rule for d shells were kept here partly because the alternatives overshot measured gaps further, and this crystal may have been among those compared."]}, "values": {"band_gap_in_PBEsol-1/2_in_eV": 5.37, "excess_of_the_least_direct_gap_over_the_band_gap_in_PBEsol-1/2_in_eV": 0.08}, "structure": {"cell": {"a": 6.212, "c": 36.685}, "sites": [["Na", "12c", 0, 0, 0.1655], ["Ta", "6b", 0, 0, 0], ["Ta", "18e", 0.3633, 0, 0.25], ["O", "12c", 0, 0, 0.0939], ["O", "18e", 0.752, 0, 0.25], ["O", "36f", 0.0319, 0.2775, 0.5307]], "relaxed_in": "r²SCAN", "starting_structure": "a measured one from the Crystallography Open Database"}, "notes_on_the_results": {"notes": ["Band gap in PBEsol-1/2, by VASP, on the structure that r²SCAN gave: 5.37 eV, indirect, from Γ to the zone-boundary point k = (0, 0.5, 1). The least direct gap is 5.45 eV, at the zone-boundary point k = (0, 0.5, 1). Here k is in the reciprocal axes of the conventional cell.", "In plain PBEsol, the valence top's projection on the atoms' orbitals is 95% O p. Half an electron was taken from O 2p.", "The radius was scanned on a coarser k-mesh, where plain PBEsol gives a gap of 3.52 eV. With O 2p's potential cut off at 1.24, 1.45 and 1.70 Å, the gap is 5.23, 5.36 and 4.91 eV, so 1.39 Å was taken, at the peak of a curve through those.", "With the correction, the projection is 98% O p at the valence top, and 90% Ta d at the conduction bottom.", "Band gap in r²SCAN itself, by our DFT code in the ground state: 4.01 eV, indirect, from Γ to the zone-boundary point k = (0, 0.5, 1)."]}, "run_times": {"this_calculation": ["VASP, PBEsol-1/2 ground state and band-edge search, with the coarser runs that choose the correction (34 atoms, 32 k-points): 26 min on 16 vCPUs (AMD EPYC)."]}}